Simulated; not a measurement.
{"formula": "Ga2SbP", "space_group": "I-42d", "property": "quasiparticle band gap", "method": {"name": "G₀W₀ from r²SCAN, without phonons or spin–orbit coupling, but for the values that name the coupling", "program": "dft", "known_error": "In our tests on 16 semiconductors with heavy atoms, none an oxide, G₀W₀ from r²SCAN missed the measured band gap by 0.2 eV on average without spin–orbit coupling, and by 0.13 with it."}, "notes": ["For the gap with spin–orbit coupling, each band edge is moved as the coupling moves it in r²SCAN.", "The DFT code gives the quasiparticle levels, and our own scripts extrapolate them in plane waves and k-points and interpolate them onto a denser mesh of k-points.", "Coordinates of k are in the reciprocal axes of the conventional cell."], "caution": "Some of these results are doubtful; see the notes after them.", "values": {"band_gap_eV": 1.64, "gap_type": "direct, or nearly so", "valence_top_at": "Γ", "conduction_bottom_at": "Γ", "least_direct_gap_eV": 1.64, "numerical_error_eV": 0.07, "quasiparticle_weight_at_valence_top": 0.78, "quasiparticle_weight_at_conduction_bottom": 0.78, "gap_between_the_same_states_in_r²SCAN_eV": 1.23, "gap_between_the_same_states_with_bare_exchange_eV": 6.4, "band_gap_with_spin_orbit_eV": 1.54, "least_direct_gap_with_spin_orbit_eV": 1.54}, "structure": {"cell": {"a": 5.795, "c": 11.494}, "sites": [["Ga", "8d", 0.2872, 0.25, 0.125], ["Sb", "4a", 0, 0, 0], ["P", "4b", 0, 0, 0.5]], "relaxed_in": "r²SCAN", "starting_structure": "a calculated one from the Alexandria database"}, "ground_state": {"method": "r²SCAN", "program": "dft", "energy_above_hull_meV_per_atom": 37, "band_gap_eV": 1.23, "band_gap_with_spin_orbit_eV": 1.13, "magnetic_order": "none"}, "notes_on_the_results": {"notes": ["Other k-points, in another valley or along a flat band, lie so near an edge in energy that whether the gap is direct is too close to tell. Taken at face value, the conduction band is 0.05 eV higher at the zone-boundary point k = (0.5, 0.5, 0) than at Γ.", "On 64 k-points, with the screening and the empty bands cut off at 100 eV, G₀W₀'s gap is an unconverged 1.77 eV. Extrapolating the mesh, from 32 and 64 points, changes that by +0.04 eV. Extrapolating the basis, by runs with harder PAW files and cutoffs of up to 260 eV on a coarser mesh, and by a remainder that is fitted to higher cutoffs in small cells, changes it by −0.18 eV. The numerical error is about ±0.07 eV, mostly from the basis."]}, "run_times": {"this_property": ["G₀W₀@r²SCAN quasiparticle energies with their ground state, 5 runs (8 atoms): from 12 s (4 k-points, 484 bands, 100 eV screening cutoff) to 90 s (4 k-points, 1,905 bands, 260 eV screening cutoff) on 4 vCPUs (Intel Xeon), summing to 3.7 min.", "G₀W₀@r²SCAN quasiparticle energies with their ground state (8 atoms, 4×4×4 k-mesh, 484 bands, 100 eV screening cutoff): 27 s on 16 vCPUs (AMD EPYC).", "r²SCAN single point with band energies, 2 runs (8 atoms, 75 k-points): 5 s (bands at 10 k-points) and 6 s (bands at 1 k-point) on 4 vCPUs.", "r²SCAN+SOC single point with band energies (8 atoms, 75 k-points, with a search for the band edges over many further k-points): 47 s on 4 vCPUs (Intel Xeon Platinum 8375C).", "Together these used 26 vCPU-minutes."]}}